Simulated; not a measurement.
{"fragment": "cyclo[C(CH2CH3)(O)CCCHCH]", "formula": "C7H7O", "face": "Ru(10-15)", "about": "Part of a network of reactions for the thermal atomic layer deposition of Ru on itself. The slab was cut from the crystal at rev-vdW-DF2's lattice (a = 2.711, c = 4.276 Å), and is 7.2 Å thick, with its lowest 50% of atoms held. It has narrow (0001) terraces, between steps of both close-packed sorts. In rev-vdW-DF2's tests of this slab with Cl, CO and an adatom, a finer k-mesh than the energies' moved an energy of adsorption by up to 0.01 eV (0.6%), a wider cell (where the site was the same) by 0.01 eV (0.6%), and more held layers by 0.13 eV (7.0%), where the percentages are of those energies' mean size.", "method": "Plane-wave PAW DFT. rev-vdW-DF2 made the structures and vibrations, from starts that learned potentials proposed, and r²SCAN+rVV10, optB88-vdW and RPBE are single points on those structures. optB88-vdW is close kin to rev-vdW-DF2, so their agreement shows little, and RPBE has no dispersion, so it binds large fragments too weakly. A star marks what is adsorbed. Each fragment is alone in its cell on a clean face, where a film that grows is crowded and rough. Energies are electronic, with no zero-point energy unless they say so. The slab is Ru80, with its lowest 40 atoms held, in a cell of 1.35 nm² by 25 Å, with a dipole correction. Its k-mesh is 2×2 shifted for structures and 3×3 for energies, which are extrapolated from a Gaussian smearing of 0.2 eV. Each energy had a search for lower electronic states. rev-vdW-DF2's also tested for a magnet, and the other methods have spin only where it found one. Free molecules and solids were relaxed in rev-vdW-DF2 too, in cells and meshes of their own, and each method has one cutoff for them and the slab. Atoms count as bonded within 1.22 times the sum of their covalent radii plus 0.1 Å, and hollows of different stacking aren't told apart. Wavenumbers are with the slab held still, so by the reduced mass the stretch of a bond to one of its atoms is too low, by up to about half where that atom is much the lighter.", "search": "The learned potential PET-MAD relaxed 112 starts, which were made by docking it at random sites. It then tried 96 changes to the lowest. Another learned potential relaxed 144 more starts. DFT relaxed 5 of the proposed structures.", "known_errors": ["Against 9 binding energies of H, O and small molecules on Ru, Rh and Ir, derived from measurements, the mean absolute error was 0.33 eV (29% of the mean size) in rev-vdW-DF2, 0.49 (43%) in r²SCAN+rVV10, 0.33 (29%) in optB88-vdW and 0.29 (25%) in RPBE. In rev-vdW-DF2, all of them were too strong. RPBE's error is mostly that of NH₃ and two alkanes, which it binds too weakly or not at all. In rev-vdW-DF2, 7 differences between them of over 0.2 eV (0.61 on average) were 25% off, and 100% had the right sign. So rev-vdW-DF2 missed our pass mark (0.2 eV and 25%, with differences under 50% off and 85% right in sign). Trends between faces are barely tested. No measured case had a halogen, a precursor or a large ligand, or was on Mo or a compound.", "A random 75 early fragments were searched again, about three times as hard and from another seed. In rev-vdW-DF2 that found a state over 0.1 eV lower (3% of a mean formation energy) in 6 of them, by at most 0.8 eV. The larger ones among them had had about 50 to 65 starts on PET-MAD, where later ones have 112."], "first_starts_that_became_something_else_on_PET-MAD": {"CH3CH2C(O)CHCHCC*": 17, "CH3CH2C(O)CCCHCH*": 2, "CH3CH2C(C)(O)CH(C)CH*": 1}, "formation_energy_eV": {"reaction": "7 CH4(g) + H2O(g) → cyclo[C(CH2CH3)(O)CCCHCH]* + 11.5 H2(g)", "rev-vdW-DF2": 5.87, "r²SCAN+rVV10": 6.58, "optB88-vdW": 5.97, "RPBE": 8.87, "range": "3.00 eV, 44% of their mean size (0.71 eV without RPBE)", "signs": "agree"}, "in_rev-vdW-DF2": {"bonded": "O to 2 Ru; C to 2 Ru (×2); C to 1 Ru (×2)", "bonds_to_the_slab_Å": {"O9–Ru(s)": [2.01, 2.23], "C10–Ru(s)": [2.01, 2.22], "C11–Ru(s)": [2.1, 2.17], "C12–Ru(s)": [2.29], "C14–Ru(s)": [2.13]}, "own_bonds_Å": {"C1–C5": 1.53, "C5–C8": 1.53, "C8–O9": 1.46, "C8–C10": 1.52, "C10–C11": 1.42, "C11–C12": 1.49, "C8–C14": 1.54, "C12–C14": 1.46}, "bader_charge_e": -1.25, "bader_charges_e": {"C1": 0.03, "C5": 0.05, "C8": 0.45, "O9": -0.95, "C10": -0.29, "C11": -0.31, "C12": -0.15, "C14": -0.16}, "work_function_eV": {"clean": 4.87, "with_it": 4.51}, "d_band_centre_of_the_bonded_atoms_when_clean_eV": -1.46, "largest_move_of_a_slab_atom_Å": 0.11, "wavenumbers_cm-1": "71 90 149 153 203 242 265 274 328 376 432 461 494 545 580 649 704 745 773 837 871 912 931 964 985 998 1042 1105 1130 1197 1206 1234 1261 1295 1363 1421 1445 1451 2923 2927 2940 2962 3003 3015 3030", "poses_and_their_eV_above_it_on_the_structures_mesh": [["O to 2 Ru; C to 2 Ru (×2); C to 1 Ru (×2)", 0.0], ["O to 2 Ru; C to 3 Ru (×2); C to 2 Ru; C to 1 Ru", 0.01], ["O to 2 Ru; C to 2 Ru (×2); C to 1 Ru (×2)", 0.03], ["O to 1 Ru; C to 2 Ru (×2); C to 1 Ru (×2)", 0.07]], "structure_Å": "C1 0.00 0.00 3.52; H2 -0.73 -0.57 2.92; H3 0.80 -0.69 3.82; H4 -0.51 0.35 4.43; C5 0.55 1.19 2.73; H6 -0.27 1.86 2.44; H7 1.25 1.78 3.34; C8 1.27 0.80 1.44; O9 1.58 2.05 0.75; C10 0.43 -0.05 0.51; C11 0.87 -1.41 0.47; C12 2.16 -1.47 1.22; H13 2.48 -2.38 1.77; C14 2.49 -0.13 1.68; H15 3.10 0.04 2.57; Ru(s) 1.02 2.16 -1.40; Ru(s) 3.36 2.35 -0.15; Ru(s) 1.32 -0.55 -1.46; Ru(s) -1.07 0.52 -0.71; Ru(s) -0.70 -2.20 -0.67; Ru(s) 3.64 -0.33 -0.10"}, "run_times": ["a search for a fragment's poses with the learned potential PET-MAD (95 atoms): 651 s on 16 vCPUs (AMD EPYC).", "relaxations with a learned potential, and not DFT (95 atoms): 16 s on one shared H100.", "rev-vdW-DF2 relaxation of a slab, 6 runs (80 to 95 atoms): 45 to 333 s each on 16 vCPUs (AMD EPYC, Intel Xeon).", "rev-vdW-DF2 single point on a slab, with a search for lower electronic states, 4 runs (80 to 95 atoms): 31 to 467 s each on 16 vCPUs (AMD EPYC).", "r²SCAN+rVV10 single point on a slab, with a search for lower electronic states, 2 runs (80 to 95 atoms): 170 to 374 s each on 16 vCPUs (AMD EPYC, Intel Xeon).", "optB88-vdW single point on a slab, with a search for lower electronic states, 2 runs (80 to 95 atoms): 45 to 112 s each on 16 vCPUs (AMD EPYC, Intel Xeon).", "RPBE single point on a slab, with a search for lower electronic states, 2 runs (80 to 95 atoms): 39 to 60 s each on 16 vCPUs (AMD EPYC).", "rev-vdW-DF2 force constants of an adsorbate by finite differences in the DFT code, 3 runs (95 atoms): 647 to 960 s each on 16 vCPUs (AMD EPYC, Intel Xeon)."]}